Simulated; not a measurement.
{"material": "amorphous Ti₅₇Nb₄₃ oxide", "nominal_atomic_percent": {"Nb": 13.37, "O": 68.9, "Ti": 17.73}, "how_its_cells_were_made": "The learned potential PET-MAD-S 1.6 cooled 6 melts of about 102 atoms (starting temperature 3200 to 3800 K) at 71 to 84 K/ps, with its pressure corrected to DFT's, to 45% of their starting temperature, and then to 300 K in a few ps. VASP, in r²SCAN+rVV10 without spin, then relaxed each glass's atoms and volume at 0 K. Springs kept the hot anions from pairing. So fast a quench leaves more disorder than a real glass has, and the composition may really crystallise or unmix.", "cell": "Number 6 of 6. One cell's values scatter about the glass's.", "atoms_in_the_cell": {"Nb": 14, "O": 71, "Ti": 18}, "structure": {"method": "A learned potential's quench, last relaxed in r²SCAN+rVV10 by our DFT code.", "cubic_cell_side_angstrom": 10.848, "positions_angstrom": {"Nb": [[9.9, 3.75, 9.42], [4.65, 1.26, 7.48], [5.14, 7.44, 0.21], [7.54, 0.51, 5.69], [1.08, 9.37, 6.8], [7.95, 0.97, 8.87], [9.06, 10.62, 2.53], [10.38, 9.78, 9.68], [0.26, 1.69, 6.7], [7.6, 5.35, 7.77], [3.12, 3.24, 5.21], [2.04, 7.01, 2.18], [10.21, 7.76, 3.95], [8.76, 7.84, 0.93]], "O": [[3.37, 5.83, 2.89], [4.35, 2.94, 3.58], [5.05, 9.77, 3.92], [10.49, 8.6, 8.04], [8.25, 3.57, 3.66], [8.52, 10.5, 4.4], [9.52, 9.72, 0.75], [6.52, 1.39, 7.45], [8.73, 8.43, 2.85], [2.56, 4.24, 9.33], [7.14, 10.54, 2.14], [5.9, 3.72, 10.31], [2.51, 8.88, 5.49], [9.69, 7.81, 10.03], [1.18, 1.42, 1.77], [4.25, 9.4, 0.31], [10.65, 5.44, 10.14], [9.6, 0.76, 9.74], [7.08, 8.16, 0.52], [1.25, 6.97, 4.07], [3.19, 2.94, 0.83], [2.68, 8.68, 2.51], [10.18, 1.28, 3.29], [4.81, 0.86, 1.74], [6.65, 1.75, 4.66], [9.54, 6.11, 4.47], [2.72, 5.02, 5.54], [6.77, 1.06, 10.33], [4.83, 8.29, 7.05], [1.22, 7.12, 6.82], [5.81, 4.8, 7.84], [0.84, 0.19, 5.48], [7.47, 7.15, 7.36], [9.12, 3.72, 0.46], [7.76, 9.98, 8.53], [4.62, 10.64, 8.72], [1.56, 7.0, 9.26], [5.7, 8.04, 9.39], [6.58, 3.05, 1.84], [1.12, 9.56, 10.36], [9.75, 5.31, 7.94], [2.41, 9.32, 8.1], [4.6, 2.86, 6.24], [4.31, 7.29, 4.87], [2.05, 2.31, 6.56], [0.22, 2.75, 8.32], [5.97, 5.84, 1.08], [4.33, 5.88, 9.89], [7.79, 5.38, 9.71], [0.07, 9.74, 3.08], [6.44, 9.9, 6.21], [5.15, 7.96, 2.18], [10.41, 3.02, 5.56], [8.65, 5.97, 1.35], [6.03, 5.12, 3.93], [0.45, 2.96, 10.78], [8.74, 1.36, 1.42], [2.01, 2.31, 3.92], [0.36, 0.03, 7.92], [8.32, 3.02, 8.71], [2.86, 0.15, 3.02], [2.48, 0.77, 10.04], [10.43, 8.66, 5.49], [1.56, 5.39, 1.03], [3.97, 2.41, 8.84], [3.14, 7.21, 0.55], [7.97, 4.42, 6.17], [10.84, 7.09, 1.93], [3.88, 0.19, 6.15], [10.66, 3.98, 2.52], [8.98, 1.06, 6.83]], "Ti": [[6.62, 1.2, 1.28], [10.39, 2.37, 1.64], [3.18, 10.02, 9.7], [6.37, 3.37, 3.65], [3.23, 1.93, 2.4], [4.41, 9.32, 5.57], [10.74, 6.81, 8.62], [2.42, 5.83, 10.27], [7.18, 4.61, 0.47], [1.03, 0.41, 3.5], [9.24, 4.3, 4.89], [10.45, 5.21, 1.21], [6.41, 8.65, 7.81], [4.97, 6.52, 3.38], [2.26, 2.56, 10.22], [4.24, 9.83, 2.31], [2.42, 6.89, 5.52], [4.68, 4.19, 9.14]]}}, "density": {"method": "The volume that VASP's r²SCAN+rVV10 gave after the learned potential's quench.", "known_error": "It was 4% from the measured density (root mean square) in 45 oxide glasses and dense films.", "g_per_cm3": 4.29}, "thermal_conductivity": {"method": "Calculated by the harmonic theory of Allen and Feldman, in r²SCAN+rVV10 without spin, by our plane-wave PAW DFT code. That relaxed the cell's atoms again at its volume, to 0.003 eV/Å, and found its force constants by perturbation theory, at 500 eV and Γ. They were interpolated to 4×4×4 wavevectors, with the long-ranged forces of the Born charges. A mode's diffusivity sums its couplings to the others by the heat flux, and we gave that sum's delta function a Gaussian's standard deviation of 1.2 meV, which is four spacings of the lower half of the modes. The modes have Bose–Einstein statistics, and the structure is frozen at every temperature. Anharmonicity, the long free paths of sound waves, any electrons' heat and a film's interfaces are left out.", "known_error": "It usually reads low, and it failed its check on films. For about 55 bulk oxide glasses at room temperature, it gave a median 0.8 of the measured value, and 0.65 to 1.1 for eight in ten. About a quarter of those were measured as diffusivities, which we multiplied by our own heat capacities. For 19 oxide and nitride films the median was 0.8 too, but that range was 0.5 to 1.6, and it predicted the changes between one laboratory's films no better than assuming none. In–Zn and In–Ga–Zn oxides read 0.45 to 0.75, and no oxide of Hf or Zr could be checked. Other temperatures are nearly unchecked, and the cold values can be much lower still, as Si₃N₄'s was at 100 K.", "at_300_k_w_per_m_k": 0.991, "along_x_y_and_z_at_300_k_w_per_m_k": [0.874, 1.07, 1.02], "by_temperature_w_per_m_k": {"100 K": 0.47, "150 K": 0.669, "200 K": 0.813, "250 K": 0.916, "300 K": 0.991, "400 K": 1.09, "500 K": 1.14, "600 K": 1.18}}, "dielectric_response": {"method": "Perturbation theory in r²SCAN+rVV10 by our DFT code, on a shifted 2×2×2 mesh, with the ions' part from the harmonic modes at Γ. One soft mode can dominate that part in a cell.", "known_error": "These weren't themselves checked against measurements. In 356 oxide cells both constants were a median 2% above those of a method in VASP, whose static constant erred by about 25% against measured oxides. That one was 1.6 to 1.8 times too high for five of nine films with much La or Zr, and only 0.4 to 0.6 of the four highest measured constants, those of Nb₂O₅, SrTa₂O₆, LaLuO₃ and a bismuth borate.", "electronic_dielectric_constant": 5.24, "static_dielectric_constant": 25.4, "mean_born_charges_e": {"Nb": 6.34, "O": -2.6, "Ti": 5.31}}, "run_times": ["r²SCAN+rVV10 relaxation, perturbation theory with a field and Allen–Feldman sums in our DFT code (103 atoms): 675 s on 16 vCPUs (AMD EPYC)."]}